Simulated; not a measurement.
{"formula": "Tb3FeGaS7", "space_group": "P6_3", "property": "phonon spectrum", "method": {"name": "harmonic phonons by finite displacements in r²SCAN", "program": "Our DFT code for the forces and phonopy 4.13 for the interpolation, with our own scripts for the force constants and sums", "known_error": "In our tests of r²SCAN on magnetic insulators, mostly with a U, the highest optical frequency at Γ, without any longitudinal shift, was typically 1% from the measured one and at worst 35% (17 crystals), and the entropy, which lacks the spins' part, up to 22% too low (4)."}, "notes": ["The force constants are from frozen waves at 8 distinct wavevectors, on a superlattice that is at least 12 Å across.", "Its magnetic state has less symmetry than its space group, as has any distortion that comes with it, which can split modes, and where it makes two kinds of one named point, the softer is listed.", "The LO–TO splitting is from Born charges and ε∞ found by perturbation theory in our DFT code with PBEsol+U, on the crystal as relaxed in PBEsol+U, with a U of 3.5 eV on Fe, so the longitudinal modes and the highest frequency are less sure than the rest.", "The optical frequencies at Γ are without the shift of the longitudinal modes.", "The sums over the modes are given whether or not the crystal survives to each temperature, and leave out anharmonicity, thermal expansion and the spins' part.", "The sums also lack the part of the 4f electrons that are held in the core.", "An instability between the calculated wavevectors could be missed, as could a weak one to a uniform strain.", "The Debye temperature is that of a Debye spectrum with the same mean frequency, and can lie far from the usual one, which rests on the sound waves.", "The dispersion's lines are in the reciprocal axes of the conventional cell, and run from Γ up to the wave that doubles the primitive cell. A point with * is interpolated, which is least sure for the lowest branches, and can make a real mode imaginary. At ζ = 0 the longitudinal modes have their shift for that direction. The moments make some equivalent directions unlike. Each line is only one of those, and its indices don't say which.", "Our tests of these vibrations against measurement had no crystal with a partly filled 4f shell in the core.", "The remaining notes are on the crystal's structure and ground state.", "Tb is calculated as trivalent, with its 4f electrons held in the core, so their moment and levels are left out. Its PAW file is pslibrary's, regenerated with an added f projector that was set by agreement with VASP.", "r²SCAN can choose the wrong magnetic order, or give one to a crystal that really has none."], "caution": "The crystal's structure or ground state is in some doubt; see the notes after the results.", "structure": {"cell": {"a": 9.642, "c": 6.147}, "sites": [["Tb", "6c", 0.1547, 0.3772, 0], ["Fe", "2a", 0, 0, 0.3263], ["Ga", "2b", "1/3", "2/3", 0.4248], ["S", "2b", "1/3", "2/3", 0.7899], ["S", "6c", 0.0891, 0.5685, 0.2682], ["S", "6c", 0.1022, 0.2375, 0.5858]], "relaxed_in": "r²SCAN", "starting_structure": "a measured one from the Crystallography Open Database"}, "values": {"has_imaginary_modes": false, "highest_frequency_cm-1": 398, "optical_frequencies_at_gamma_cm-1": [47, 65, 70, 71, 74, 78, 82, 82, 84, 85, 86, 90, 93, 95, 98, 106, 112, 117, 118, 118, 127, 135, 135, 146, 156, 161, 171, 177, 180, 185, 189, 192, 194, 198, 199, 202, 206, 207, 226, 226, 228, 233, 235, 239, 243, 245, 245, 248, 248, 256, 259, 260, 261, 264, 272, 282, 287, 293, 293, 294, 297, 353, 354, 354, 358, 362, 363, 388, 389], "highest_longitudinal_frequency_at_gamma_cm-1": 398, "frequencies_at_zone_boundary_cm-1": {"M": [36, 44, 49, 51, 54, 64, 69, 72, 74, 76, 81, 86, 86, 90, 90, 91, 98, 100, 104, 111, 114, 118, 120, 120, 136, 142, 147, 156, 164, 167, 170, 180, 188, 188, 193, 195, 198, 203, 204, 207, 219, 221, 229, 232, 234, 237, 239, 241, 246, 248, 250, 250, 252, 259, 261, 266, 272, 283, 292, 292, 293, 294, 296, 298, 353, 355, 356, 362, 363, 366, 388, 388], "L": [50, 50, 57, 57, 62, 62, 68, 68, 71, 71, 80, 80, 85, 85, 90, 90, 98, 98, 107, 107, 121, 121, 123, 123, 134, 134, 142, 142, 169, 169, 187, 187, 194, 194, 199, 199, 203, 203, 213, 213, 214, 214, 221, 221, 231, 231, 234, 234, 243, 243, 250, 250, 260, 260, 263, 263, 278, 278, 285, 285, 293, 293, 301, 301, 357, 357, 359, 359, 362, 362, 390, 390], "A": [52, 52, 57, 57, 59, 59, 63, 63, 66, 66, 85, 85, 89, 89, 92, 92, 97, 97, 108, 108, 119, 119, 123, 123, 135, 135, 138, 138, 172, 172, 185, 185, 192, 192, 195, 195, 201, 201, 211, 211, 218, 218, 223, 223, 233, 233, 242, 242, 244, 244, 247, 247, 258, 258, 263, 263, 279, 279, 284, 284, 292, 292, 299, 299, 356, 356, 358, 358, 361, 361, 391, 391]}, "dispersion_cm-1": {"(ζ, 0, 0)": {"ζ = 0": [0, 0, 0, 47, 65, 70, 71, 74, 78, 81, 83, 84, 85, 86, 90, 93, 95, 98, 107, 113, 117, 118, 119, 127, 135, 142, 146, 156, 161, 171, 177, 180, 185, 189, 192, 194, 197, 199, 206, 207, 224, 227, 227, 233, 235, 239, 239, 243, 245, 247, 248, 249, 256, 259, 261, 264, 272, 282, 287, 292, 293, 293, 296, 297, 354, 354, 358, 362, 363, 363, 389, 389], "ζ = 1/4*": [22, 27, 41, 50, 62, 66, 70, 71, 72, 78, 80, 85, 87, 89, 91, 92, 95, 99, 107, 114, 115, 118, 119, 124, 137, 139, 149, 153, 162, 169, 175, 180, 184, 191, 192, 194, 197, 202, 205, 207, 222, 223, 228, 231, 236, 236, 240, 243, 245, 248, 248, 249, 256, 257, 261, 266, 272, 282, 289, 292, 293, 295, 296, 297, 353, 355, 357, 362, 363, 365, 389, 389], "ζ = 1/2": [36, 44, 49, 51, 54, 64, 69, 72, 74, 76, 81, 86, 86, 90, 90, 91, 98, 100, 104, 111, 114, 118, 120, 120, 136, 142, 147, 156, 164, 167, 170, 180, 188, 188, 193, 195, 198, 203, 204, 207, 219, 221, 229, 232, 234, 237, 239, 241, 246, 248, 250, 250, 252, 259, 261, 266, 272, 283, 292, 292, 293, 294, 296, 298, 353, 355, 356, 362, 363, 366, 388, 388]}, "(ζ, ζ, 0)": {"ζ = 0": [0, 0, 0, 47, 65, 70, 71, 74, 78, 81, 83, 84, 85, 86, 90, 93, 95, 98, 107, 113, 117, 118, 119, 127, 135, 141, 146, 156, 161, 171, 177, 180, 185, 189, 192, 196, 198, 199, 206, 207, 222, 227, 227, 233, 235, 238, 239, 244, 245, 247, 248, 248, 256, 259, 261, 263, 272, 282, 287, 291, 293, 293, 296, 299, 354, 354, 358, 362, 363, 363, 389, 389], "ζ = 1/3*": [44, 45, 48, 54, 58, 60, 67, 71, 77, 79, 80, 83, 86, 91, 92, 93, 96, 100, 105, 108, 117, 118, 118, 126, 134, 137, 142, 160, 160, 168, 170, 179, 189, 191, 194, 196, 199, 200, 206, 208, 219, 223, 227, 230, 234, 238, 239, 240, 244, 246, 247, 253, 256, 257, 260, 261, 274, 287, 288, 291, 293, 295, 297, 301, 354, 355, 356, 364, 364, 365, 388, 389], "ζ = 1/2": [40, 41, 45, 49, 61, 65, 72, 73, 76, 77, 80, 84, 88, 90, 90, 92, 94, 95, 101, 116, 118, 119, 120, 126, 136, 137, 138, 155, 164, 169, 172, 180, 187, 189, 195, 195, 199, 201, 205, 209, 221, 221, 228, 229, 236, 236, 238, 241, 246, 247, 249, 250, 251, 256, 261, 263, 273, 284, 289, 290, 295, 297, 298, 301, 353, 355, 356, 362, 364, 366, 388, 389]}, "(0, 0, ζ)": {"ζ = 0": [0, 0, 0, 47, 65, 70, 71, 74, 78, 81, 82, 84, 85, 86, 90, 93, 95, 99, 106, 112, 117, 118, 118, 127, 135, 135, 146, 160, 161, 171, 177, 185, 188, 189, 194, 194, 197, 202, 206, 206, 218, 226, 228, 228, 233, 235, 243, 245, 245, 248, 248, 256, 259, 260, 261, 264, 270, 272, 282, 287, 293, 294, 297, 302, 353, 354, 356, 358, 362, 363, 389, 398], "ζ = 1/4*": [32, 36, 52, 60, 62, 64, 66, 68, 69, 71, 78, 83, 84, 85, 91, 95, 96, 103, 108, 116, 119, 120, 121, 121, 133, 134, 137, 159, 164, 173, 178, 183, 190, 192, 193, 195, 200, 204, 208, 210, 217, 223, 225, 225, 231, 236, 238, 239, 243, 251, 251, 254, 257, 258, 260, 263, 272, 276, 281, 290, 293, 295, 297, 299, 354, 356, 358, 359, 360, 361, 389, 396], "ζ = 1/2": [52, 52, 57, 57, 59, 59, 63, 63, 66, 66, 85, 85, 89, 89, 92, 92, 97, 97, 108, 108, 119, 119, 123, 123, 135, 135, 138, 138, 172, 172, 185, 185, 192, 192, 195, 195, 201, 201, 211, 211, 218, 218, 223, 223, 233, 233, 242, 242, 244, 244, 247, 247, 258, 258, 263, 263, 279, 279, 284, 284, 292, 292, 299, 299, 356, 356, 358, 358, 361, 361, 391, 391]}}, "density_of_states": {"bin_width_cm-1": 20, "percent_of_modes": [0, 1, 5, 9, 10, 6, 6, 2, 4, 8, 7, 8, 9, 5, 8, 1, 0, 5, 3, 3]}, "mean_frequency_cm-1": 194, "mean_frequency_by_element_cm-1": {"Tb": 98, "Fe": 136, "Ga": 191, "S": 244}, "debye_temperature_of_the_mean_frequency_K": 372, "widest_gap_cm-1": 50, "branch_groups": [{"branches": 64, "range_cm-1": [0, 303], "kinetic_energy_percent": {"S": 55, "Tb": 28}}, {"branches": 6, "range_cm-1": [353, 366], "kinetic_energy_percent": {"S": 83, "Ga": 16}}, {"branches": 2, "range_cm-1": [388, 398], "kinetic_energy_percent": {"S": 76, "Ga": 23}}], "zero_point_energy_meV_per_atom": 36.1, "vibrational_free_energy_meV_per_atom": {"50 K": 36, "100 K": 32, "200 K": 14, "298 K": -13, "600 K": -141, "1000 K": -368}, "vibrational_entropy_J_per_K_mol_atoms": {"50 K": 3.5, "100 K": 10.5, "200 K": 22.7, "298 K": 31.5, "600 K": 48.1, "1000 K": 60.7}, "isochoric_heat_capacity_J_per_K_mol_atoms": {"50 K": 6.5, "100 K": 14.0, "200 K": 20.8, "298 K": 22.9, "600 K": 24.4, "1000 K": 24.7}, "isochoric_specific_heat_at_298_K_J_per_g_K": 0.332, "mean_on_site_force_constant_N_per_m": {"Tb": 116, "Fe": 70, "Ga": 200, "S": 123}, "rms_displacement_along_one_axis_at_298_K_Å": {"Tb": 0.093, "Fe": 0.108, "Ga": 0.089, "S": 0.091}, "rms_displacement_along_one_axis_at_0_K_Å": {"Tb": 0.037, "Fe": 0.051, "Ga": 0.042, "S": 0.051}, "rms_displacement_by_axis_at_298_K_Å": {"Tb": {"c": 0.093, "perpendicular to c": 0.093}, "Fe": {"c": 0.094, "perpendicular to c": 0.114}, "Ga": {"c": 0.078, "perpendicular to c": 0.093}, "S": {"c": 0.09, "perpendicular to c": 0.091}}}, "ground_state": {"method": "r²SCAN", "program": "our DFT code", "energy_above_hull_meV_per_atom": 12, "magnetic_order_without_4f_moments": "antiferromagnetic", "kind_of_order_is_decided_in_this_method": false}, "notes_on_the_results": {"notes": ["The zone's boundary is listed only where a wave doubles the cell. The softest mode there has 72% of its kinetic energy on Tb and 19% on S, and moves the atoms mostly perpendicular to c. Tb moves furthest.", "The forces are those of its calculated antiferromagnetic order at 0 K.", "The remaining notes are on the crystal's structure and ground state.", "The magnetic order is undecided, since the states that were compared may fill their orbitals differently.", "A distortion to a lower symmetry strains the crystal by up to 0.5% and shifts atoms by up to 0.04 Å, which is averaged out in the structure that is given.", "Without a U, the gap in r²SCAN of a compound with moments on an open d shell can be several times too narrow."]}, "run_times": {"this_property": ["Our DFT code, r²SCAN single point, 325 runs (spin-polarised): from 1.7 min (24 atoms, 128 k-points) to 9.5 min (48 atoms, 64 k-points) on 16 vCPUs, summing to 25 h.", "Our DFT code, PBEsol+U single point, 4 runs (spin-polarised): from 91 s (24 atoms, 90 k-points) to 5.6 min (48 atoms, 48 k-points) on 16 vCPUs (AMD EPYC), summing to 11 min.", "Our DFT code, PBEsol+U search for the lowest filling of the orbitals (48 atoms, 4 k-points, spin-polarised, light settings): 1.8 min on 16 vCPUs (AMD EPYC).", "Our DFT code, PBEsol+U relaxation (48 atoms, 12 k-points, spin-polarised, 8 steps): 10 min on 16 vCPUs (AMD EPYC).", "Our DFT code, PBEsol+U single point with band energies, 6 runs (24 atoms, 90 k-points, spin-polarised): from 89 s (bands at 15 k-points) to 2.6 min (bands at 108 k-points) on 16 vCPUs (AMD EPYC), summing to 13 min.", "Our DFT code, PBEsol+U DFPT permittivity and Born charges with their ground state (24 atoms, 36 k-points, 288-point k-mesh for the field's response in a reduced basis, spin-polarised): 17 min on 32 vCPUs (Intel Xeon).", "phonopy, phonon spectrum and thermal properties from given force constants (24 atoms): 7 s on 4 vCPUs (AMD EPYC).", "phonopy, phonon density of states from given force constants (24 atoms): 3 s on 4 vCPUs (AMD EPYC).", "phonopy, phonon dispersion from given force constants (24 atoms): 2 s on 4 vCPUs (AMD EPYC).", "Together these used 417 vCPU-hours."]}}